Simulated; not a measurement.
{"formula": "Nb2Ru3Pd3", "space_group": "Pmmm", "property": "optical response and colour of a metal", "method": {"name": "r²SCAN", "program": "dft", "known_error": "In our tests on 21 metals, its reflectance near 633 nm missed the measured one by 4 percentage points in the median, but by 19 to 28 in copper, TiN and AuAl₂, and in an earlier test by 38 in VN."}, "notes": ["The spectrum is that of independent particles, without local fields or spin–orbit coupling. The free electrons' damping isn't calculated, but taken as 0.1 eV. The transitions between bands are smeared by 0.1 eV, and their lifetimes, which would smooth peaks and dips, are left out.", "A reflectance is a flat surface's at normal incidence, and the colour is that of its mirror reflection in daylight. They and ε are means over polarisations. The film is free-standing and has that mean ε, and the sunlight is AM1.5G. The sphere is far smaller than the wavelength, and a value for a range is a mean over photon energy.", "The lowest plasmon is taken as the first energy at which ε₁ rises through zero with an ε₂ under 2, or under 5 if that zero is sharp. The strongest peak of energy loss can lie far higher. Over 8 eV ε₁ often grazes zero, so the plasmon can be many eV wide, and another zero could have counted. Its energy hasn't been tested against measurement."], "structure": {"cell": {"a": 3.898, "b": 3.999, "c": 7.593}, "sites": [["Nb", "2q", 0, 0, 0.2433], ["Ru", "1b", 0.5, 0, 0], ["Ru", "1d", 0.5, 0, 0.5], ["Ru", "1e", 0, 0.5, 0], ["Pd", "1g", 0, 0.5, 0.5], ["Pd", "2t", 0.5, 0.5, 0.2493]], "relaxed_in": "r²SCAN", "starting_structure": "a guess, made by putting other elements into a known structure and scaling its cell"}, "values": {"unscreened_plasma_energy_of_free_electrons_eV": 4.96, "least_unscreened_plasma_energy_over_polarisations_eV": 4.0, "polarisation_of_plasmon_and_onset": "along b", "lowest_plasmon_eV": 9.43, "interband_onset_eV": null, "reflectance_percent": {"450 nm": 66, "550 nm": 64, "633 nm": 65, "650 nm": 66}, "permittivity_at_633_nm": {"ε1": -0.65, "ε2": 44}, "interband_ε2": {"0.5 eV": 67, "0.75 eV": 46, "1 eV": 41, "1.25 eV": 41, "1.5 eV": 53, "2 eV": 42, "3 eV": 28, "5 eV": 8.5}, "plasmonic_quality_−ε1/ε2_at_633_nm": 0.01, "colour_CIELAB": {"L*": 84, "a*": 0, "b*": -1, "C*": 1}, "sunlight_absorbed_by_an_opaque_piece_percent": 34, "daylight_through_a_10_nm_film_percent": 9, "width_of_hyperbolic_range_eV": 0.0, "absorption_of_a_small_sphere_in_water_um2_per_um3": {"400 to 700 nm": 7.2, "700 to 1350 nm": 2.7}, "mean_interband_ε2_from_800_to_2500_nm": 47}, "ground_state": {"method": "r²SCAN", "program": "dft", "energy_above_hull_meV_per_atom": 53, "magnetic_order": "none"}, "notes_on_the_results": {"notes": ["The free electrons' plasma energy is 4.96 eV (5.1 along a, 5.7 along b and 4.0 along c). The plasmon is given for light polarised along b, where the crystal conducts best. That polarisation's ε₁ first rises through zero at 1.31 eV, but with an ε₂ of 38 that is too damped to count as a plasmon. The lowest zero that is sharp, or has little loss, is the plasmon at 9.43 eV.", "Up to 8 eV, the mean ε₂ of the transitions between bands has a local peak of 53 at 1.6 eV. For light polarised along b, the ε₂ of the transitions between bands is already over 1 at 0.3 eV, the lowest energy that is looked at, so no onset is given. A clear window, in which it stays under 1 just above the plasmon, is looked for only where the plasmon lies under 5 eV.", "At 633 nm, by axis, ε is 2.9 + 52i along a, 2.6 + 33i along b and −7.4 + 47i along c. Depending on the polarisation, it reflects 67% along a, 60% along b and 69% along c, a contrast of 8 points by the unrounded values.", "The absorption of a small sphere of it in water has no strong, clear peak between 0.5 and 5 eV, but rises to 47 μm² per μm³ by 5 eV. The sphere's plasmon needs ε₁ near −3.5 and a small ε₂.", "From 1.73 eV to 2.34 eV, ε₁ is negative for one polarisation and positive for another, and that is the widest of several such stretches. But to count as hyperbolic it has to be larger in size than ε₂ in both, and no such range is 0.05 eV wide. Within that stretch it comes nearest at 1.86 eV, where ε is 7.3 + 54i along a, 1.7 + 34i along b and −7.5 + 54i along c."]}, "run_times": {"this_property": ["r²SCAN single point with independent-particle optics (8 atoms, 540 k-points, 270-point k-mesh for the optics, 143 bands, k·p interpolation between the k-points): 2.1 min on 4 vCPUs (AMD EPYC)."]}}